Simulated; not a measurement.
{"formula": "Mg2Cu7Al12", "space_group": "P-6", "property": "optical response and colour of a metal", "method": {"name": "r²SCAN", "program": "dft", "known_error": "In our tests on 21 metals, its reflectance near 633 nm missed the measured one by 4 percentage points in the median, but by 19 to 28 in copper, TiN and AuAl₂, and in an earlier test by 38 in VN."}, "notes": ["The spectrum is that of independent particles, without local fields or spin–orbit coupling. The free electrons' damping isn't calculated, but taken as 0.1 eV. The transitions between bands are smeared by 0.1 eV, and their lifetimes, which would smooth peaks and dips, are left out.", "A reflectance is a flat surface's at normal incidence, and the colour is that of its mirror reflection in daylight. They and ε are means over polarisations. The film is free-standing and has that mean ε, and the sunlight is AM1.5G. The sphere is far smaller than the wavelength, and a value for a range is a mean over photon energy. The dip is the lowest clear local minimum from 390 to 750 nm, and its place is only rough.", "r²SCAN puts the filled d bands of Cu too high, so any transitions from them begin too low, in a true metal by some tenths of an eV.", "The lowest plasmon is taken as the first energy at which ε₁ rises through zero with an ε₂ under 2, or under 5 if that zero is sharp. The strongest peak of energy loss can lie far higher. Over 8 eV ε₁ often grazes zero, so the plasmon can be many eV wide, and another zero could have counted. Its energy hasn't been tested against measurement."], "structure": {"cell": {"a": 10.611, "c": 3.2}, "sites": [["Mg", "1a", 0, 0, 0], ["Mg", "1d", "1/3", "2/3", 0.5], ["Cu", "1e", "2/3", "1/3", 0], ["Cu", "3j", 0.0876, 0.4671, 0], ["Cu", "3k", 0.2408, 0.1977, 0.5], ["Al", "3j", 0.1104, 0.7095, 0], ["Al", "3j", 0.4027, 0.1678, 0], ["Al", "3k", 0.0513, 0.2689, 0.5], ["Al", "3k", 0.5166, 0.4171, 0.5]], "relaxed_in": "r²SCAN", "starting_structure": "a calculated one from the Alexandria database"}, "values": {"unscreened_plasma_energy_of_free_electrons_eV": 4.79, "least_unscreened_plasma_energy_over_polarisations_eV": 3.73, "polarisation_of_plasmon_and_onset": "along c", "lowest_plasmon_eV": 15.31, "interband_onset_eV": null, "reflectance_percent": {"450 nm": 74, "550 nm": 71, "633 nm": 73, "650 nm": 73}, "permittivity_at_633_nm": {"ε1": -19, "ε2": 30}, "dip_in_reflectance": {"wavelength_nm": 550, "reflectance_percent": 70}, "interband_ε2": {"0.5 eV": 169, "0.75 eV": 86, "1 eV": 59, "1.25 eV": 48, "1.5 eV": 49, "2 eV": 29, "3 eV": 16, "5 eV": 4.6}, "plasmonic_quality_−ε1/ε2_at_633_nm": 0.64, "colour_CIELAB": {"L*": 88, "a*": 2, "b*": -2, "C*": 3}, "sunlight_absorbed_by_an_opaque_piece_percent": 25, "daylight_through_a_10_nm_film_percent": 13, "width_of_hyperbolic_range_eV": 0.0, "absorption_of_a_small_sphere_in_water_um2_per_um3": {"400 to 700 nm": 7.6, "700 to 1350 nm": 2.4}, "mean_interband_ε2_from_800_to_2500_nm": 73}, "ground_state": {"method": "r²SCAN", "program": "dft", "energy_above_hull_meV_per_atom": 78, "magnetic_order": "none"}, "notes_on_the_results": {"notes": ["The free electrons' plasma energy is 4.79 eV (3.7 across c and 6.4 along c). The plasmon is given for light polarised along c, where the crystal conducts best. With the transitions between bands, the lowest plasmon lies at 15.31 eV, where that polarisation's ε₁ rises through zero and ε₂, with the free electrons' part, is 0.41.", "For light polarised along c, the ε₂ of the transitions between bands is already over 1 at 0.3 eV, the lowest energy that is looked at, so no onset is given. A clear window, in which it stays under 1 just above the plasmon, is looked for only where the plasmon lies under 5 eV.", "At 633 nm, by axis, ε is −13 + 32i across c and −32 + 26i along c. Depending on the polarisation, it reflects 69% across c and 82% along c, a contrast of 13 points.", "The absorption of a small sphere of it in water has no strong, clear peak between 0.5 and 5 eV, but rises to 90 μm² per μm³ by 5 eV. The sphere's plasmon needs ε₁ near −3.5 and a small ε₂."]}, "run_times": {"this_property": ["r²SCAN single point with independent-particle optics (21 atoms, 224 k-points, 194 bands, k·p interpolation between the k-points): 49 s on 16 vCPUs (AMD EPYC)."]}}